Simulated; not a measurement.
{"formula": "TaAl4", "space_group": "I4/m", "property": "Bader charges", "method": {"name": "r²SCAN, with Bader's analysis of the density", "program": "our DFT code", "known_error": "In our tests on over 100 crystals, our DFT code's and VASP's mean charges of an element differed by 0.01 e in the median, and by about 0.3 e at most, in perchlorates, where our DFT code's match a calculation with all the electrons."}, "notes": ["A Bader charge is not an oxidation state: in a salt it's usually smaller, and in an alloy it also counts how the atoms share the space.", "Our own script averages the atoms' charges, and gives any maximum of the density on a bond between two like atoms of a non-metal or metalloid to those atoms.", "Electrons between the atoms, as in an electride, count as an atom's unless the density has a maximum there.", "The values leave out spin–orbit coupling."], "values": {"mean_charges_e": {"Ta": -1.09, "Al": 0.27}, "mean_basin_volumes_Å3": {"Ta": 23.5, "Al": 14.1}}, "structure": {"cell": {"a": 6.537, "c": 3.742}, "sites": [["Ta", "2a", 0, 0, 0], ["Al", "8h", 0.2037, 0.389, 0]], "relaxed_in": "r²SCAN", "starting_structure": "a calculated one from the Alexandria database"}, "ground_state": {"method": "r²SCAN", "program": "our DFT code", "energy_above_hull_meV_per_atom": 106, "magnetic_order": "none"}, "run_times": {"this_property": ["Our DFT code, r²SCAN single point with Bader charges (5 atoms, 1,215 k-points): 34 s on 4 vCPUs (AMD EPYC)."]}}